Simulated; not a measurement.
{"formula": "Rb3HoSc2Te6", "space_group": "C2/m", "property": "effective masses", "method": {"name": "r²SCAN+rVV10 without spin–orbit coupling or phonons, as the bare bands' conductivity masses, averaged over each edge's carriers at 300 K", "program": "Our DFT code and BoltzTraP2 26.3.1", "known_error": "We have no test with 4f electrons in the core, and in our tests against HSE06 with spin–orbit coupling, r²SCAN's mean masses were 8% off for the electrons of 12 semiconductors and 13% off for the holes of nine, which were mostly too light."}, "notes": ["A carrier's mass is the harmonic mean over directions.", "The distance to the next band is the least at one k-point, among the states within 0.1 eV of the edge.", "Spin–orbit coupling on its heavy atoms can change the masses markedly.", "Real 4f levels, which are left out, can lie within the gap, and then take the place of a band edge.", "Coordinates of k are in the reciprocal axes of the conventional cell.", "The remaining notes are on the crystal's structure and ground state.", "Ho is calculated as trivalent, with its 4f electrons held in the core, so their moment and levels are left out. Its PAW file is pslibrary's, regenerated with an added f projector that was set by agreement with VASP.", "The ground state leaves out spin–orbit coupling, which may narrow its gap.", "The gap in r²SCAN+rVV10 is typically 20 to 30% too narrow, by our tests."], "structure": {"cell": {"a": 7.545, "b": 13.066, "c": 8.773, "beta": 106.67}, "sites": [["Rb", "2a", 0, 0, 0], ["Rb", "4g", 0, 0.3368, 0], ["Ho", "2d", 0, 0.5, 0.5], ["Sc", "4h", 0, 0.1671, 0.5], ["Te", "4i", 0.2213, 0, 0.6935], ["Te", "8j", 0.2366, 0.3284, 0.695]], "relaxed_in": "r²SCAN+rVV10", "starting_structure": "a calculated one from the Alexandria database"}, "values": {"electron_mass_mₑ": 0.64, "electron_masses_by_direction_mₑ": {"along b": 0.54, "at 2° from a": 0.55, "at 2° from the normal to the ab plane": 1.0}, "electron_density_of_states_mass_mₑ": 1.7, "effective_density_of_conduction_states_at_300_K_per_cm3": 5.6e+19, "conduction_bottom_at": "zone-boundary point k = (0, 1, 0)", "distance_to_the_next_conduction_band_eV": 0.12, "hole_mass_mₑ": 0.48, "hole_masses_by_direction_mₑ": {"along a": 0.34, "along b": 0.34, "normal to the ab plane": 2.9}, "hole_density_of_states_mass_mₑ": 0.97, "effective_density_of_valence_states_at_300_K_per_cm3": 2.4e+19, "valence_top_at": "Γ", "distance_to_the_next_valence_band_eV": 0.0}, "ground_state": {"method": "r²SCAN+rVV10", "program": "our DFT code", "energy_above_hull_meV_per_atom": 4, "magnetic_order_without_4f_moments": "none"}, "notes_on_the_results": {"notes": ["Two bands meet at the valence top, to within 5 meV."]}, "run_times": {"this_property": ["Our DFT code, r²SCAN+rVV10 single point with band energies, 6 runs (12 atoms, 3×3×3 k-mesh): from 9 s (bands at 73 k-points) to 35 s (bands at 320 k-points) on 16 vCPUs, summing to 2.4 min.", "BoltzTraP2, band interpolation and Boltzmann transport (12 atoms, 6 bands, 647 irreducible k-points): 29 s on 4 vCPUs (AMD EPYC).", "Together these used 40 vCPU-minutes."]}}